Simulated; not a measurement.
{"formula": "Mn2Te3O8", "space_group": "C2/c", "property": "lattice thermal conductivity", "of": {"temperature_K": 600}, "method": {"name": "the phonons' Boltzmann equation with three-phonon, four-phonon and isotope scattering but none by spins, and wave-like tunnelling between branches, on forces from r²SCAN+U", "program": "The DFT code, phono3py 4.13 and FourPhonon 1.3, with our own scripts for the force constants", "known_error": "In our tests near 300 K, some in PBEsol, crystals that were too anharmonic for this method or had imaginary modes came out at 0.3 to 4 times the measured value."}, "notes": ["The crystal is taken as perfectly ordered, and any mixing of its elements on one kind of site, as in a solid solution, would usually lower the conductivity, and greatly if their masses differ widely.", "The forces are those of the antiferromagnetic state that was calculated, at 0 K. Heat that the spins carry is left out, and so is their scattering of phonons. That scattering would lower the lattice's part, above all where the spins are disordered. In our test at 300 K, MnF₂, MnO and MnTe, and NiO and Fe₂O₃ with a U, came out at 0.7 to 1.4 times their measured conductivities, but Cr₂O₃ at 3.4 times.", "An element's sites are numbered in the order in which the structure lists them.", "Wavevectors q are in the reciprocal axes of the conventional cell.", "The values leave out spin–orbit coupling.", "The remaining notes are on the crystal's structure and ground state.", "In our tests on oxides, the gap in r²SCAN with a U missed measured ones by 0.5 eV on average, and was about as often too wide as too narrow.", "r²SCAN+U can choose the wrong magnetic order, or give one to a crystal that really has none."], "caution": "Some of these results are doubtful; see the notes after them.", "structure": {"cell": {"a": 12.933, "b": 5.411, "c": 11.917, "beta": 97.97}, "sites": [["Mn", "8f", 0.2294, 0.1991, 0.3511], ["Te", "4e", 0, 0.8606, 0.25], ["Te", "8f", 0.1378, 0.1878, 0.0573], ["O", "8f", 0.0762, 0.0756, 0.3528], ["O", "8f", 0.1157, 0.113, 0.6416], ["O", "8f", 0.1967, 0.3598, 0.1874], ["O", "8f", 0.239, 0.4848, 0.9722]], "relaxed_in": "r²SCAN+U (U = 1.7 eV on Mn)", "starting_structure": "a calculated one from the Materials Project"}, "values": {"conductivity_W_per_m_K": null}, "ground_state": {"method": "r²SCAN+U", "program": "dft", "energy_above_hull_meV_per_atom": 0, "magnetic_order": "antiferromagnetic"}, "notes_on_the_results": {"notes": ["The conductivity isn't settled, since at 600 K the calculated widths of its phonons are on average 8.0% of their frequencies, and we trust this perturbation theory only up to 8%. The fitted force constants give no imaginary phonon.", "The solution itself came to 1.22 W/(m K), as a mean over directions. That and the figures below may be far off, and count as no values. In our tests, crystals that were too anharmonic mostly came out at 0.4 to 0.9 times their measured conductivities, but CuI at 4 times. The force constants were fitted to the forces in 36 randomly displaced supercells, with Born charges found by perturbation theory with PBEsol+U, on the crystal as relaxed in that, with a U of 3.9 eV on Mn.", "By direction, the solution came to 1.36 W/(m K) along a, 1.02 along b and 1.36 along c, and its principal values are 0.97, 1.02 and 1.66. The lowest lies 41° from the normal to b and c.", "The heat capacity is 2.44 MJ/(m³ K). In displacements as large as classical thermal motion's, the cubic forces are 23% of the harmonic ones. The strongest bonds set that figure, which says little of a loosely held atom. Over all the modes, most of which carry little heat, the phonons' widths are on average 8.0% of their frequencies. Four-phonon collisions make 21% of the scattering of those that carry the heat.", "Half of the heat is carried by phonons below 38 cm⁻¹, and nine tenths below 282, in a spectrum that reaches 760. Half is carried by free paths of over 8.2 nm, in modes that hold 0.70% of the heat capacity. Half is carried by phonons that are faster than 1.9 km/s, and half by those that live longer than 3.7 ps. These medians follow whichever modes still carry the heat, so more scattering can raise them.", "By frequency, in steps of 100 cm⁻¹ from zero, the shares of the heat are 80, 6, 4, 2, 1 and 4%, with 3% above 600. By branch, counted from the lowest at each wavevector, the first 6 carry 23, 23, 20, 4, 5 and 2%, and the other 72 together 23%.", "These are the 8 modes with the largest shares of the heat on this mesh of 270 wavevectors, each with its number of equivalent wavevectors, its frequency, speed and lifetime, and their joint share: branch 3 at q = (0, 1/9, 0), ×2, 28 cm⁻¹, 3.7 km/s, 15 ps, 4.2%; branch 2 at q = (0, 0, 1/5), ×2, 14 cm⁻¹, 2.5 km/s, 30 ps, 2.9%; branch 1 at q = (0, 1/9, 1/5), ×4, 18 cm⁻¹, 2.1 km/s, 18 ps, 2.6%; branch 3 at q = (0, 1/9, 1/5), ×4, 33 cm⁻¹, 3.4 km/s, 6.9 ps, 2.5%; branch 1 at q = (0, 1/9, 0), ×2, 12 cm⁻¹, 1.8 km/s, 34 ps, 2.1%; branch 2 at q = (0, 1/9, 1/5), ×4, 22 cm⁻¹, 2.5 km/s, 9.8 ps, 2.0%; branch 2 at q = (1/3, 0, 0), ×2, 21 cm⁻¹, 2.6 km/s, 11 ps, 2.0%; branch 1 at q = (1/3, 1/9, 0), ×4, 24 cm⁻¹, 2.2 km/s, 11 ps, 2.0%. The modes nearest Γ also stand for the longer waves that the mesh misses, so their shares, and those of the lowest frequencies, depend on the mesh. The four-phonon rates are sampled at random, so the lifetime and share of a mode that is scattered mostly that way can be far off.", "It would be 16% higher without four-phonon scattering, the same with one isotope of each element, and the same by relaxation times, which treat every collision as resisting the flow. Tunnelling between modes gives 45% of it, or 0.55 W/(m K), which is left out of the shares of the heat above. Our own correction for the longest sound waves, which phono3py's mesh samples poorly, gives 8% of the conductivity. In grains of 100 nm, whose walls scatter every phonon, it is 1.12 W/(m K), or 92% as much. That includes 0.55 W/(m K) of tunnelling, which was calculated again with the walls' scattering added to the modes' widths. Of the heat in those grains, tunnelling aside, half is carried below 42 cm⁻¹ and nine tenths below 342, and the lowest three branches carry 60%. With tunnelling, the conductivity within such a grain is 1.28 W/(m K) along a, 0.91 along b and 1.27 along c. Tunnelling isn't calculated again for the mean values without four-phonon scattering and with one isotope of each element, but is held at 0.55 W/(m K).", "By the fitted force constants, the lowest optical mode at Γ is 51 cm⁻¹, moving the atoms mostly along b, with 64% of its kinetic energy on Te (33% on Te1 and 31% on Te2), 20% on O and 16% on Mn; and the lowest mode of the waves that double the cell, at the zone-boundary point q = (1, 0, 0), is 23 cm⁻¹, with 57% of its kinetic energy on Te (48% on Te2), 24% on O and 19% on Mn. Under 40 cm⁻¹ the fit can be off by tens of cm⁻¹, and can hide a weak instability. A mode can be low because its atoms are heavy, so these shares needn't show which atom is held most loosely.", "At 600 K its phonons are strongly damped. Heat then also shifts their frequencies, which is left out, and can change the value by a third or more.", "A separate calculation of its harmonic spectrum, by frozen waves, found no imaginary mode at its own wavevectors."]}, "run_times": {"this_property": ["Drawing of randomly displaced supercells: 3 s on 4 vCPUs (AMD EPYC).", "r²SCAN+U single point, 26 runs (spin-polarised): from 19 s (156 atoms, 1 k-point) to 3.4 min (156 atoms, 2×2×2 k-mesh) on 16 vCPUs, summing to 34 min.", "r²SCAN+U single point, 8 runs (spin-polarised): from 3 s (156 atoms, 1 k-point) to 6 s (156 atoms, 2×2×2 k-mesh) on one H100 GPU, summing to 37 s.", "r²SCAN+U single point, 6 runs (1 k-point, spin-polarised): from 65 s to 2.5 min (both of those: 156 atoms) on 4 vCPUs, summing to 12 min.", "PBEsol+U single point (52 atoms, 12 k-points, spin-polarised): 49 s on 4 vCPUs (Intel Xeon 6975P-C).", "PBEsol+U single point (52 atoms, 60 k-points, spin-polarised): 42 s on 16 vCPUs (Intel Xeon).", "PBEsol+U relaxation (52 atoms, 12 k-points, spin-polarised, 8 steps): 37 s on 16 vCPUs (AMD EPYC).", "PBEsol+U single point with band energies, 3 runs (52 atoms, 60 k-points, spin-polarised): from 52 s (bands at 33 k-points) to 1.9 min (bands at 47 k-points) on 16 vCPUs (AMD EPYC), summing to 3.9 min.", "PBEsol+U single point with band energies (52 atoms, 60 k-points, bands at 26 k-points, spin-polarised): 5 s on one H100 GPU.", "PBEsol+U DFPT permittivity and Born charges with their ground state (52 atoms, 24 k-points, 64-point k-mesh for the field's response in a reduced basis, spin-polarised): 11 min on 32 vCPUs (AMD EPYC).", "phono3py and FourPhonon, phonon Boltzmann transport with three-phonon scattering and randomly sampled four-phonon processes, after a fit of force constants to given forces (26 atoms, 270 three-phonon q-points): 9.2 min on 16 vCPUs (AMD EPYC).", "Together these used 20 vCPU-hours and 43 s of an H100."]}}